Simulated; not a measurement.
{"formula": "SbTe2Se6", "space_group": "C2/m", "property": "orbital make-up of the electronic states", "method": {"name": "r²SCAN+rVV10, with Löwdin's projections of the states", "program": "our DFT code", "known_error": "In our tests on 61 crystals, our DFT code and VASP agreed within 0.05 eV on a centre and 1 point on a share nine times in ten, but another choice of orbitals often changes a share by 10 to 60% of itself, and typically moves a centre by 0.1 eV, or by 0.3 for an early metal's d and 0.7 for a metal's p."}, "notes": ["Our DFT code projects the states on free atoms' orbitals, made orthogonal by Löwdin's method, and our own script averages over energy, so counts and shares are approximate.", "A shell's centre is the mean energy of the middle 80% of its filled states, over all its element's atoms, and its marks are the means around their 10% and 90% points. Its count includes its share of the bonds, so a formally empty shell has one too.", "Energies are from the Fermi level, and states are counted down to −17 eV. A shell may have gaps between its marks, so its centre is a mean and needn't be a level. Weight in a distant band can pull a mark far out, and the centre too.", "Densities of states are of both spins, and are converged to about 5%, except beside narrow peaks and in dips. Those at the Fermi level are averaged over about 0.1 eV, so beside a steep edge they take in its tail.", "The rest of the states lies in shells that aren't named, such as most elements' outer s, or in no orbital, as between the atoms.", "These states are calculated without spin–orbit coupling, which would split Sb 5p, Se 4p and Te 5p."], "structure": {"cell": {"a": 16.924, "b": 3.878, "c": 7.674, "beta": 102.02}, "sites": [["Sb", "2a", 0, 0, 0], ["Te", "4i", 0.3335, 0, 0.6676], ["Se", "4i", 0.1696, 0, 0.0714], ["Se", "4i", 0.1643, 0, 0.598], ["Se", "4i", 0.496, 0, 0.2605]], "relaxed_in": "r²SCAN+rVV10", "starting_structure": "a calculated one from the Alexandria database"}, "values": {"filled_shells": {"Sb 5s": {"electrons_per_atom": 1.8, "centre_eV": -9.07, "lower_mark_eV": -13.8, "upper_mark_eV": -2.1}, "Sb 5p": {"electrons_per_atom": 2.5, "centre_eV": null, "lower_mark_eV": null, "upper_mark_eV": -2.5}, "Te 5s": {"electrons_per_atom": 2.0, "centre_eV": -11.69, "lower_mark_eV": -15.2, "upper_mark_eV": -3.3}, "Te 5p": {"electrons_per_atom": 3.2, "centre_eV": null, "lower_mark_eV": null, "upper_mark_eV": -3.0}, "Se 4p": {"electrons_per_atom": 4.4, "centre_eV": -2.75, "lower_mark_eV": -6.0, "upper_mark_eV": -0.9}}, "states_at_the_fermi_level_per_eV_per_atom": 0.29, "mean_states_per_eV_per_atom_in_ranges_from_the_fermi_level": {"−1.5 to 0 eV": 0.58, "−0.3 to 0 eV": 0.35, "0 to 0.3 eV": 0.34, "0 to 1.5 eV": 0.21}, "shares_at_the_fermi_level_percent": {"Se 4p": 76, "Sb 5s": 15, "Te 5s": 3, "Te 5p": 2, "Sb 5p": 1, "the rest": 3}, "states_at_the_fermi_level_per_eV_per_atom_of_its_element": {"Sb 5s": 0.4, "Sb 5p": 0.028, "Te 5s": 0.033, "Te 5p": 0.03, "Se 4p": 0.33}}, "ground_state": {"method": "r²SCAN+rVV10", "program": "our DFT code", "energy_above_hull_meV_per_atom": 35, "magnetic_order": "none"}, "notes_on_the_results": {"notes": ["Part of Sb 5p lies far down, among the s bands, which pull its lower mark down to −12.8 eV, and can pull its centre too, which comes out at −4.90 eV, so neither is given as a value.", "Part of Te 5p lies far down, among the s bands, which pull its lower mark down to −10.7 eV, and can pull its centre too, which comes out at −5.05 eV, so neither is given as a value.", "Within 1.5 eV of the Fermi level the density of states, per eV and atom and averaged over about 0.1 eV, is highest (1.12) at −1.40 eV. It stays above half of that from −2.83 to −1.02 eV. Within 1.5 eV of the Fermi level it is lowest (0.002) at +0.55 eV."]}, "run_times": {"this_property": ["Our DFT code, r²SCAN+rVV10 single point with density of states (9 atoms, 500 k-points, 2,601-point k-mesh for the density of states): 53 s on 16 vCPUs (AMD EPYC)."]}}